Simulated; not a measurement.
{"material": "amorphous SiO₂/largely crystalline HfO₂ with an oxide layer of 75% Dy and 25% Sc", "family": "dipole layers between amorphous silica and largely crystalline hafnia", "design": {"dopant": "Sc", "codopant": "Dy", "share": 75}, "added_cations_1e14_per_cm2": {"Dy": 5.44, "Sc": 1.81}, "method": "Learned potentials made this structure. NEP89 quenched the two films, and PET-MAD relaxed them, and then, with every mass set to 25 u, melted the middle of the stack at 5000 K, held it at 3200 K for 4.5 ps, cooled it to 1400 K in 9 ps and then to 100 K, and relaxed it. r²SCAN in our DFT code at 500 eV (PAW, Γ point, dipole correction) then relaxed it for up to 12 steps, towards 0.12 eV/Å. Atoms tagged 0 stayed where the potentials put them, and those tagged 2 moved as one body. The undoped stacks' and crystalline oxides' values were calculated beforehand in our DFT code, with the same PAW files. A threshold shift is the vacuum step of a blank, which is the same stack with a layer of HfO₂, less this stack's. The learned potential is poor for open 4f shells, so it melted Y in place of Dy, and only the DFT relaxation tells the two apart. There Dy is trivalent, with its 4f electrons held in the core, so their levels are left out of the gap.", "check_against_measurements": "This method missed its check: for six elements, differences between mean shifts were 0.32 V off, where 0.25 was allowed and predicting no change gives 0.44. That supports a large change's direction, and not its size. The other quantities are unchecked. Measured with Dy alone, in other stacks: about −0.25 V from a 1 nm cap, of which an unknown share reached the interface (Van Elshocht et al., Journal of Vacuum Science and Technology B 27, 209, 2009). Measured with Sc alone, in other stacks: −0.05 V for a whole film of its oxide, with fixed charge taken out (Adachi et al., ECS Transactions 11(4), 157, 2007).", "limits": "There is no silicon channel, gate metal or fixed charge, and the layer was put at the interface by hand. The potentials have no explicit long-range electrostatics. PET-MAD's energies favour large dipoles more than r²SCAN's do, so it probably exaggerates differences between layers. The slab's free faces can set its gap. The melt's height is fixed by an assumed volume for each oxide, which the added thickness mostly repeats.", "note": "This is one small glass. Its step scatters from glass to glass by 0.6 to 1.2 V, depending on the layer, so only the mean of many is a prediction. A state's shares are as our DFT code divides it among the atoms, and another division would give other shares.", "caution": "Some of these results are doubtful; see the notes after them.", "zero_of_the_shifts": "The blank only adds HfO₂ to HfO₂, which should shift nothing, yet its vacuum step lies 0.26 ± 0.05 V from that of the stack with no layer, for an unknown cause. So the zero of these shifts is unsure by about that much, and those from the blank were mostly more negative than the measured ones.", "threshold_shift_of_all_cells_V": {"mean": -0.432, "standard_error": 0.078, "cells": 127, "mean_from_the_stack_with_no_layer": -0.169}, "r2SCAN": {"vacuum_step_hafnia_less_silica_eV": -0.898, "slab_gap_eV": 4.125, "highest_filled_state_shares": {"O": 0.96, "Si": 0.0, "Hf": 0.04, "Dy": 0.0, "Sc": 0.0}, "lowest_empty_state_shares": {"O": 0.43, "Si": 0.0, "Hf": 0.55, "Dy": 0.01, "Sc": 0.01}, "threshold_shift_V": -0.07, "largest_force_left_eV_per_angstrom": 0.061, "dopants": {"Dy": {"effective_coordination_number": 5.49, "oxygen_bond_angstrom": 2.277, "share_of_its_oxygens_on_Si": 0.36, "share_of_its_oxygens_on_Hf": 0.72}, "Sc": {"effective_coordination_number": 4.56, "oxygen_bond_angstrom": 2.074, "share_of_its_oxygens_on_Si": 0.3, "share_of_its_oxygens_on_Hf": 0.9}}, "Si_O_Si_bridges": 41, "oxygens_on_one_Si": 14, "O_O_bonds": 0}, "structure_from_the_learned_potentials": {"cell_angstrom": [10.5, 10.5, 29.0], "elements": "O O O Si O O Si O O Si Si Si O O Si Si O Si O Si O Si Si Si O O Si O Si O O O Si Si O O Si O O Si O O Si O O O O O O O O O O Si O Si Si O O Si O O O O O O O O Si O O O O Hf Hf O O O O O O O O Hf Hf O O Hf O O O Hf O O O O Hf Hf O O O O Hf O Hf O O O Hf O Hf Hf O O O O O Hf Hf Hf O O O Hf Hf O O Hf O Hf O O O Hf O Hf O O O O Hf O Hf O Dy Sc Dy Dy O O Dy Dy O O O O O O O O O O Dy Sc", "tags": "01101111001111000100001000001101110101111011110100001100111001111000101021211221222121121211111111222211122221221211122112212211122222112112221111111111111111111111", "positions_angstrom": [[9.99, 1.163, 5.317], [6.398, 1.092, 11.066], [4.813, 10.42, 12.877], [6.334, 0.602, 7.107], [9.658, 5.261, 11.748], [7.242, 5.61, 12.632], [9.145, 2.835, 10.494], [9.6, 9.618, 13.067], [8.33, 4.993, 7.81], [7.31, 4.896, 9.074], [1.091, 2.895, 8.747], [4.195, 8.796, 9.719], [8.662, 1.562, 9.612], [0.087, 3.395, 9.913], [10.016, 8.405, 7.698], [2.273, 7.023, 6.927], [2.165, 5.665, 6.029], [8.28, 6.092, 11.481], [5.89, 4.426, 8.393], [10.462, 2.546, 6.106], [2.137, 4.033, 8.098], [7.879, 7.685, 5.884], [7.402, 5.694, 14.252], [8.198, 4.75, 6.193], [9.816, 9.944, 7.197], [5.176, 10.099, 6.555], [4.969, 8.501, 6.777], [7.59, 0.715, 6.088], [5.236, 1.432, 12.201], [7.447, 6.195, 10.046], [8.616, 7.689, 7.321], [3.923, 1.883, 11.336], [0.76, 5.536, 12.018], [8.464, 9.078, 12.076], [2.608, 6.528, 8.452], [5.463, 2.394, 13.471], [9.007, 10.452, 5.872], [1.387, 4.226, 12.732], [2.74, 8.179, 10.288], [7.5, 0.516, 9.962], [1.777, 0.434, 11.572], [3.49, 7.952, 6.332], [5.482, 8.931, 12.469], [8.85, 7.57, 11.714], [7.888, 3.829, 10.17], [6.907, 0.557, 18.003], [8.546, 9.016, 5.12], [1.306, 6.829, 12.864], [6.987, 0.029, 8.472], [0.841, 7.789, 6.976], [8.214, 6.169, 5.35], [1.482, 3.083, 5.745], [8.258, 9.77, 10.633], [7.307, 0.676, 16.459], [6.249, 7.796, 6.039], [5.566, 3.624, 6.994], [1.623, 7.17, 9.603], [1.698, 6.152, 15.751], [2.103, 1.793, 9.343], [2.477, 4.132, 6.514], [10.492, 2.224, 7.689], [9.382, 2.383, 12.008], [3.786, 10.366, 9.654], [0.215, 8.03, 9.22], [5.261, 8.571, 10.915], [5.664, 2.043, 7.307], [4.088, 3.887, 6.366], [4.992, 8.235, 8.366], [2.869, 0.956, 10.484], [6.736, 4.058, 5.946], [1.298, 5.905, 10.511], [9.41, 3.754, 5.763], [3.486, 0.421, 21.866], [0.356, 0.696, 19.89], [2.074, 5.678, 22.351], [7.029, 9.142, 12.819], [2.237, 7.566, 18.414], [8.695, 2.179, 23.831], [8.696, 9.175, 23.832], [9.823, 2.293, 19.832], [0.959, 0.428, 22.066], [6.21, 3.929, 22.066], [0.637, 9.179, 23.878], [9.268, 4.205, 19.42], [9.99, 0.427, 23.458], [6.958, 9.296, 20.276], [2.079, 9.117, 20.343], [2.075, 9.178, 22.351], [7.602, 7.499, 17.218], [8.696, 5.679, 23.833], [4.783, 7.94, 13.493], [2.886, 3.938, 19.766], [8.908, 0.239, 16.299], [5.532, 4.335, 17.195], [7.368, 5.306, 20.092], [7.886, 3.688, 18.122], [3.823, 8.156, 19.574], [6.039, 0.523, 19.746], [8.738, 7.422, 21.874], [3.445, 9.175, 23.824], [8.738, 0.423, 21.875], [0.636, 2.179, 23.879], [0.494, 0.405, 16.081], [10.078, 9.213, 19.579], [8.411, 8.575, 15.819], [6.211, 0.43, 22.066], [3.485, 3.925, 21.868], [0.957, 3.928, 22.063], [4.738, 7.428, 23.453], [1.874, 5.635, 20.243], [7.326, 9.179, 22.359], [2.073, 2.179, 22.35], [0.015, 8.773, 16.158], [5.884, 2.178, 23.879], [3.46, 4.143, 15.015], [9.732, 6.299, 19.384], [10.301, 4.197, 17.648], [4.738, 0.427, 23.451], [9.99, 3.927, 23.457], [6.089, 3.786, 19.156], [4.686, 2.139, 19.167], [0.96, 7.427, 22.065], [6.211, 7.429, 22.068], [3.264, 1.199, 17.954], [4.738, 3.927, 23.452], [5.885, 5.677, 23.88], [1.251, 0.394, 14.275], [1.927, 7.982, 16.401], [5.411, 7.291, 18.789], [7.325, 2.179, 22.358], [3.443, 2.176, 23.821], [3.445, 5.679, 23.823], [0.638, 5.677, 23.878], [9.99, 7.427, 23.457], [4.286, 10.028, 19.0], [0.672, 7.571, 19.841], [3.487, 7.423, 21.866], [4.136, 7.522, 16.201], [2.054, 2.014, 20.24], [8.735, 3.926, 21.875], [7.325, 5.678, 22.36], [5.885, 9.18, 23.879], [5.181, 3.252, 15.385], [0.133, 2.434, 15.483], [1.531, 4.07, 16.265], [8.861, 3.398, 16.334], [0.694, 2.168, 13.008], [7.717, 7.44, 19.44], [6.671, 9.855, 15.681], [2.489, 8.492, 14.51], [3.3, 6.305, 14.157], [1.209, 9.141, 12.846], [8.417, 4.65, 14.951], [1.096, 0.903, 18.007], [7.989, 7.196, 14.552], [2.591, 10.044, 16.626], [7.134, 2.162, 15.865], [6.987, 2.224, 20.278], [2.662, 3.216, 17.877], [4.338, 1.516, 16.25], [4.536, 4.897, 19.631], [5.904, 5.453, 14.896], [4.323, 9.671, 15.186], [5.63, 6.41, 16.924]]}, "structure_after_r2SCAN": {"cell_angstrom": [10.5, 10.5, 29.0], "elements": "O O O Si O O Si O O Si Si Si O O Si Si O Si O Si O Si Si Si O O Si O Si O O O Si Si O O Si O O Si O O Si O O O O O O O O O O Si O Si Si O O Si O O O O O O O O Si O O O O Hf Hf O O O O O O O O Hf Hf O O Hf O O O Hf O O O O Hf Hf O O O O Hf O Hf O O O Hf O Hf Hf O O O O O Hf Hf Hf O O O Hf Hf O O Hf O Hf O O O Hf O Hf O O O O Hf O Hf O Dy Sc Dy Dy O O Dy Dy O O O O O O O O O O Dy Sc", "tags": "01101111001111000100001000001101110101111011110100001100111001111000101021211221222121121211111111222211122221221211122112212211122222112112221111111111111111111111", "positions_angstrom": [[9.99, 1.163, 5.317], [6.355, 1.208, 10.944], [4.732, 10.573, 12.724], [6.334, 0.602, 7.107], [9.574, 5.408, 11.686], [7.072, 5.708, 12.407], [9.126, 2.869, 10.452], [9.481, 9.566, 13.194], [8.33, 4.993, 7.81], [7.31, 4.896, 9.074], [1.089, 2.896, 8.723], [4.188, 8.797, 9.693], [8.578, 1.717, 9.453], [0.125, 3.364, 9.946], [10.016, 8.405, 7.698], [2.273, 7.023, 6.927], [2.165, 5.665, 6.029], [8.193, 6.21, 11.355], [5.89, 4.426, 8.393], [10.462, 2.546, 6.106], [2.137, 4.033, 8.098], [7.879, 7.685, 5.884], [7.195, 5.814, 14.022], [8.198, 4.75, 6.193], [9.816, 9.944, 7.197], [5.176, 10.099, 6.555], [4.969, 8.501, 6.777], [7.59, 0.715, 6.088], [5.171, 1.567, 12.038], [7.409, 6.276, 9.905], [8.616, 7.689, 7.321], [3.856, 1.969, 11.156], [0.669, 5.635, 11.982], [8.406, 9.19, 12.057], [2.608, 6.528, 8.452], [5.383, 2.573, 13.259], [9.007, 10.452, 5.872], [1.218, 4.35, 12.795], [2.753, 8.163, 10.286], [7.499, 0.624, 9.91], [1.731, 0.466, 11.427], [3.49, 7.952, 6.332], [5.438, 9.09, 12.394], [8.715, 7.71, 11.566], [7.91, 3.928, 10.225], [6.749, 0.685, 17.729], [8.546, 9.016, 5.12], [1.223, 6.963, 12.728], [6.987, 0.029, 8.472], [0.841, 7.789, 6.976], [8.214, 6.169, 5.35], [1.482, 3.083, 5.745], [8.38, 10.019, 10.676], [7.155, 0.778, 16.191], [6.249, 7.796, 6.039], [5.566, 3.624, 6.994], [1.623, 7.16, 9.604], [1.612, 6.285, 15.522], [2.094, 1.739, 9.18], [2.477, 4.132, 6.514], [10.492, 2.224, 7.689], [9.302, 2.336, 11.939], [3.764, 10.355, 9.579], [0.218, 8.035, 9.222], [5.288, 8.64, 10.86], [5.664, 2.043, 7.307], [4.088, 3.887, 6.366], [4.992, 8.235, 8.366], [2.842, 0.961, 10.36], [6.736, 4.058, 5.946], [1.282, 5.869, 10.474], [9.41, 3.754, 5.763], [3.298, 0.6, 21.522], [0.16, 0.836, 19.586], [1.885, 5.857, 22.007], [6.971, 9.357, 12.75], [2.119, 7.698, 18.148], [8.506, 2.358, 23.487], [8.508, 9.354, 23.488], [9.674, 2.458, 19.54], [0.77, 0.607, 21.722], [6.021, 4.108, 21.722], [0.448, 9.358, 23.534], [9.11, 4.365, 19.082], [9.802, 0.606, 23.114], [6.774, 9.471, 19.96], [1.888, 9.312, 19.998], [1.886, 9.356, 22.007], [7.483, 7.689, 16.888], [8.507, 5.858, 23.489], [4.747, 8.118, 13.42], [2.703, 4.114, 19.409], [8.759, 0.38, 16.032], [5.422, 4.512, 16.916], [7.197, 5.498, 19.741], [7.728, 3.785, 17.832], [3.686, 8.323, 19.292], [5.852, 0.696, 19.447], [8.549, 7.601, 21.53], [3.256, 9.354, 23.48], [8.55, 0.602, 21.531], [0.448, 2.358, 23.535], [0.343, 0.508, 15.828], [9.866, 9.339, 19.246], [8.306, 8.734, 15.445], [6.022, 0.609, 21.722], [3.297, 4.104, 21.524], [0.769, 4.107, 21.719], [4.55, 7.607, 23.109], [1.671, 5.79, 19.914], [7.138, 9.358, 22.015], [1.884, 2.358, 22.007], [-0.116, 8.892, 15.908], [5.696, 2.357, 23.535], [3.344, 4.26, 14.775], [9.585, 6.45, 19.047], [10.136, 4.31, 17.316], [4.549, 0.606, 23.107], [9.802, 4.106, 23.113], [5.928, 3.972, 18.873], [4.509, 2.325, 18.864], [0.771, 7.606, 21.721], [6.023, 7.608, 21.724], [3.062, 1.36, 17.706], [4.55, 4.106, 23.108], [5.696, 5.856, 23.536], [1.234, 0.487, 14.079], [1.793, 8.111, 16.163], [5.293, 7.495, 18.519], [7.136, 2.358, 22.014], [3.255, 2.355, 23.478], [3.256, 5.858, 23.479], [0.449, 5.856, 23.534], [9.802, 7.606, 23.113], [4.117, 10.196, 18.713], [0.512, 7.721, 19.513], [3.299, 7.602, 21.522], [3.997, 7.673, 16.001], [1.89, 2.163, 19.891], [8.547, 4.105, 21.531], [7.137, 5.858, 22.016], [5.696, 9.359, 23.535], [5.046, 3.375, 15.18], [-0.02, 2.509, 15.163], [1.362, 4.192, 15.874], [8.694, 3.46, 16.058], [0.68, 2.241, 12.843], [7.611, 7.654, 19.102], [6.509, 9.977, 15.418], [2.416, 8.622, 14.299], [3.314, 6.452, 14.023], [1.116, 9.215, 12.703], [8.131, 4.715, 14.724], [0.889, 1.059, 17.715], [7.876, 7.267, 14.282], [2.431, 10.17, 16.432], [6.959, 2.261, 15.608], [6.813, 2.396, 19.956], [2.469, 3.372, 17.534], [4.168, 1.647, 15.994], [4.34, 5.088, 19.278], [5.677, 5.666, 14.629], [4.168, 9.862, 15.014], [5.525, 6.611, 16.69]]}, "notes_on_the_results": {"known_limit": "Where our DFT code holds a lanthanide's 4f shell in the core, it uses pslibrary's PAW files with an added f projector. That projector was set by agreement with VASP, so a repeat in VASP isn't wholly independent. "}, "run_times": ["melt and quench of 2 cells with the learned potential PET-MAD, 64 runs (164 atoms): 2,870 to 5,125 s each on 4 vCPUs (AMD EPYC).", "r²SCAN relaxation in our DFT code, 128 runs (164 atoms): 122 to 1,159 s each on 16 vCPUs (AMD EPYC, Intel Xeon).", "HSE06 single point in our DFT code, 4 runs (164 atoms): 461 to 818 s each on 16 vCPUs (AMD EPYC, Intel Xeon)."]}